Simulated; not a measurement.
{"material": "amorphous Sc₀.₉Zn₀.₁O₁.₄₅ on GaN", "family": "amorphous insulators on GaN and silicon carbide", "design": {"channel": "GaN", "host": "Sc", "guest": "Zn", "share": 0.1, "nitrogen": 0}, "what": "one periodic stack of amorphous Sc₀.₉Zn₀.₁O₁.₄₅ and GaN(0001), with two interfaces", "formula": "Ga120Sc42Zn5H18N120O77", "method": "Quenched from the melt with the learned potential PET-MAD, and partly relaxed in r²SCAN with the channel's inner planes held. The barriers use this stack's line-up, HSE06 edges for the channel, and dielectric-dependent PBE0 edges for the vibrating glass. The channel is two mirrored halves, whose backs are capped with hydrogen and face each other across a gap.", "check_against_measurements": {"summary": "Barriers for holes were compared with 18 photoemission values from three groups, mostly of simple oxides on GaN. A change of insulator within one group's values was 0.63 eV off, against 1.03 eV for predicting no change, but among the metal oxides alone it was hardly better than predicting no change. Barriers for electrons failed the same check (1.6 eV off, no better than no change), and oxynitrides, the interface's own dipole and the other properties are unchecked.", "properties": {"barrier for holes": {"bar": "missed, with an error in a change of 0.63 eV, where 0.5 was allowed and predicting no change gives 1.03", "least_change_taken_as_resolved": "0.65 eV"}}, "failed": {"barrier for electrons": "an error in a change of 1.63 eV, against a bar of 0.50 and 1.60 for predicting no change"}}, "known_limit": "Against 12 measured cases on GaN and SiC, ten of this method's conduction edges were within about 0.8 eV, as often high as low. MgO's was about 3 eV too low, and that of an oxide of Al and Ti 1.5 eV too high. So a change in the barrier for electrons between insulators was no better than predicting none.", "caveats": ["By our own rule, a cell is partly crystallised if its cations' strongest Bragg peak is over half a perfect crystal's. Glassy ones have 0.15 to 0.4 of it, and some lie between.", "The hybrid's gaps of these glasses can miss those of real films by about 2 eV either way. Silica's is 9.9 eV against a measured 8.9 (Afanas'ev and Stesmans, 2000), and MgO's barriers on GaN are 2.3 eV for holes and 0.1 for electrons, against a measured 1.2 and 2.8 (Supardan and colleagues, 2019)."], "quench_ps": 13.8, "partly_crystallised": false, "strongest_bragg_peak_of_the_cations": 0.464, "barriers_ev": {"electrons": 1.635, "holes": 0.979}, "r2scan_gap_at_one_k_point_ev": 2.338, "largest_force_left_ev_angstrom": 0.045, "structure_from_learned_potential": {"lattice_angstrom": [[9.567, 5.524, 0.0], [-9.567, 5.524, 0.0], [0.0, 0.0, 46.73]], "sites_fractional": [["Ga", 0.0004, 0.507, 0.5995], ["Ga", 0.1645, 0.8396, 0.5998], ["Ga", 0.9987, 0.0031, 0.6009], ["Ga", 0.1684, 0.3387, 0.5998], ["Ga", 0.3382, 0.6699, 0.5992], ["Ga", 0.3323, 0.1699, 0.5997], ["Ga", 0.4993, 0.5037, 0.6008], ["Ga", 0.6682, 0.8399, 0.6009], ["Ga", 0.499, 0.003, 0.6026], ["Ga", 0.6661, 0.336, 0.6004], ["Ga", 0.8337, 0.6715, 0.6013], ["Ga", 0.8318, 0.1701, 0.6001], ["N", 0.1694, 0.6725, 0.5868], ["N", 0.3334, 0.0034, 0.587], ["N", 0.1642, 0.1692, 0.5866], ["N", 0.3347, 0.5021, 0.586], ["N", 0.5023, 0.8391, 0.5869], ["N", 0.5008, 0.3378, 0.5868], ["N", 0.6665, 0.6702, 0.5874], ["N", 0.8347, 0.0052, 0.5866], ["N", 0.6655, 0.1698, 0.5868], ["N", 0.8322, 0.5041, 0.5869], ["N", 0.9972, 0.8369, 0.5865], ["N", 0.0, 0.3384, 0.587], ["Ga", 0.1672, 0.6675, 0.5449], ["Ga", 0.334, 0.0004, 0.5452], ["Ga", 0.166, 0.1666, 0.5449], ["Ga", 0.3338, 0.5001, 0.5445], ["Ga", 0.5009, 0.8348, 0.5452], ["Ga", 0.5003, 0.3341, 0.545], ["Ga", 0.6667, 0.6671, 0.5453], ["Ga", 0.8336, 0.0006, 0.545], ["Ga", 0.6662, 0.1667, 0.5452], ["Ga", 0.8329, 0.5005, 0.545], ["Ga", 0.9993, 0.8337, 0.5448], ["Ga", 0.9999, 0.3337, 0.5449], ["N", 0.0, 0.5, 0.5311], ["N", 0.1667, 0.8333, 0.5311], ["N", 0.0, 0.0, 0.5311], ["N", 0.1667, 0.3333, 0.5311], ["N", 0.3333, 0.6667, 0.5311], ["N", 0.3333, 0.1667, 0.5311], ["N", 0.5, 0.5, 0.5311], ["N", 0.6667, 0.8333, 0.5311], ["N", 0.5, 0.0, 0.5311], ["N", 0.6667, 0.3333, 0.5311], ["N", 0.8333, 0.6667, 0.5311], ["N", 0.8333, 0.1667, 0.5311], ["Ga", 0.0, 0.5, 0.4893], ["Ga", 0.1667, 0.8333, 0.4893], ["Ga", 0.0, 0.0, 0.4893], ["Ga", 0.1667, 0.3333, 0.4893], ["Ga", 0.3333, 0.6667, 0.4893], ["Ga", 0.3333, 0.1667, 0.4893], ["Ga", 0.5, 0.5, 0.4893], ["Ga", 0.6667, 0.8333, 0.4893], ["Ga", 0.5, 0.0, 0.4893], ["Ga", 0.6667, 0.3333, 0.4893], ["Ga", 0.8333, 0.6667, 0.4893], ["Ga", 0.8333, 0.1667, 0.4893], ["N", 0.1667, 0.6667, 0.4756], ["N", 0.3333, 1.0, 0.4756], ["N", 0.1667, 0.1667, 0.4756], ["N", 0.3333, 0.5, 0.4756], ["N", 0.5, 0.8333, 0.4756], ["N", 0.5, 0.3333, 0.4756], ["N", 0.6667, 0.6667, 0.4756], ["N", 0.8333, 1.0, 0.4756], ["N", 0.6667, 0.1667, 0.4756], ["N", 0.8333, 0.5, 0.4756], ["N", 0.0, 0.8333, 0.4756], ["N", 1.0, 0.3333, 0.4756], ["Ga", 0.1667, 0.6667, 0.4337], ["Ga", 0.3333, 1.0, 0.4337], ["Ga", 0.1667, 0.1667, 0.4337], ["Ga", 0.3333, 0.5, 0.4337], ["Ga", 0.5, 0.8333, 0.4337], ["Ga", 0.5, 0.3333, 0.4337], ["Ga", 0.6667, 0.6667, 0.4337], ["Ga", 0.8333, 1.0, 0.4337], ["Ga", 0.6667, 0.1667, 0.4337], ["Ga", 0.8333, 0.5, 0.4337], ["Ga", 0.0, 0.8333, 0.4337], ["Ga", 1.0, 0.3333, 0.4337], ["N", 0.0, 0.5, 0.42], ["N", 0.1667, 0.8333, 0.42], ["N", 0.0, 0.0, 0.42], ["N", 0.1667, 0.3333, 0.42], ["N", 0.3333, 0.6667, 0.42], ["N", 0.3333, 0.1667, 0.42], ["N", 0.5, 0.5, 0.42], ["N", 0.6667, 0.8333, 0.42], ["N", 0.5, 0.0, 0.42], ["N", 0.6667, 0.3333, 0.42], ["N", 0.8333, 0.6667, 0.42], ["N", 0.8333, 0.1667, 0.42], ["Ga", 0.0, 0.5, 0.3781], ["Ga", 0.1667, 0.8333, 0.3781], ["Ga", 0.0, 0.0, 0.3781], ["Ga", 0.1667, 0.3333, 0.3781], ["Ga", 0.3333, 0.6667, 0.3781], ["Ga", 0.3333, 0.1667, 0.3781], ["Ga", 0.5, 0.5, 0.3781], ["Ga", 0.6667, 0.8333, 0.3781], ["Ga", 0.5, 0.0, 0.3781], ["Ga", 0.6667, 0.3333, 0.3781], ["Ga", 0.8333, 0.6667, 0.3781], ["Ga", 0.8333, 0.1667, 0.3781], ["N", 0.1667, 0.6667, 0.3644], ["N", 0.3333, 1.0, 0.3644], ["N", 0.1667, 0.1667, 0.3644], ["N", 0.3333, 0.5, 0.3644], ["N", 0.5, 0.8333, 0.3644], ["N", 0.5, 0.3333, 0.3644], ["N", 0.6667, 0.6667, 0.3644], ["N", 0.8333, 1.0, 0.3644], ["N", 0.6667, 0.1667, 0.3644], ["N", 0.8333, 0.5, 0.3644], ["N", 0.0, 0.8333, 0.3644], ["N", 1.0, 0.3333, 0.3644], ["H", 0.3333, 1.0, 0.3426], ["H", 0.1667, 0.1667, 0.3426], ["H", 0.3333, 0.5, 0.3426], ["H", 0.5, 0.8333, 0.3426], ["H", 0.6667, 0.6667, 0.3426], ["H", 0.6667, 0.1667, 0.3426], ["H", 0.8333, 0.5, 0.3426], ["H", 0.0, 0.8333, 0.3426], ["H", 1.0, 0.3333, 0.3426], ["Ga", 0.9993, 0.4982, 0.0001], ["Ga", 0.1664, 0.8325, 0.0009], ["Ga", 0.9976, 0.9987, 0.0003], ["Ga", 0.1652, 0.3327, 0.0004], ["Ga", 0.3332, 0.6663, 0.9999], ["Ga", 0.333, 0.1665, 1.0], ["Ga", 0.4975, 0.4976, 0.0], ["Ga", 0.6659, 0.8344, 0.9999], ["Ga", 0.499, 0.9995, 0.0007], ["Ga", 0.6646, 0.3321, 0.9999], ["Ga", 0.8321, 0.6651, 0.0018], ["Ga", 0.8324, 0.1653, 0.9991], ["N", 0.1663, 0.6656, 0.0135], ["N", 0.3328, 0.0006, 0.0141], ["N", 0.1656, 0.1653, 0.0134], ["N", 0.3322, 0.4989, 0.0138], ["N", 0.4997, 0.8332, 0.0139], ["N", 0.4986, 0.3325, 0.0137], ["N", 0.6638, 0.666, 0.0134], ["N", 0.8319, 0.9992, 0.0136], ["N", 0.6666, 0.1665, 0.0133], ["N", 0.8315, 0.4979, 0.014], ["N", 0.9991, 0.833, 0.0142], ["N", 0.9983, 0.3307, 0.0138], ["Ga", 0.1667, 0.6663, 0.0554], ["Ga", 0.3335, 0.0003, 0.0557], ["Ga", 0.1667, 0.1666, 0.0554], ["Ga", 0.3333, 0.4999, 0.0555], ["Ga", 0.5001, 0.8333, 0.0556], ["Ga", 0.5, 0.3333, 0.0555], ["Ga", 0.6661, 0.6667, 0.0555], ["Ga", 0.8332, 0.0001, 0.0554], ["Ga", 0.6671, 0.1669, 0.0553], ["Ga", 0.8332, 0.4994, 0.0557], ["Ga", 0.0002, 0.8336, 0.0558], ["Ga", 0.9996, 0.3328, 0.0554], ["N", 0.0, 0.5, 0.0693], ["N", 0.1667, 0.8333, 0.0693], ["N", 0.0, 0.0, 0.0693], ["N", 0.1667, 0.3333, 0.0693], ["N", 0.3333, 0.6667, 0.0693], ["N", 0.3333, 0.1667, 0.0693], ["N", 0.5, 0.5, 0.0693], ["N", 0.6667, 0.8333, 0.0693], ["N", 0.5, 0.0, 0.0693], ["N", 0.6667, 0.3333, 0.0693], ["N", 0.8333, 0.6667, 0.0693], ["N", 0.8333, 0.1667, 0.0693], ["Ga", 0.0, 0.5, 0.1112], ["Ga", 0.1667, 0.8333, 0.1112], ["Ga", 0.0, 0.0, 0.1112], ["Ga", 0.1667, 0.3333, 0.1112], ["Ga", 0.3333, 0.6667, 0.1112], ["Ga", 0.3333, 0.1667, 0.1112], ["Ga", 0.5, 0.5, 0.1112], ["Ga", 0.6667, 0.8333, 0.1112], ["Ga", 0.5, 0.0, 0.1112], ["Ga", 0.6667, 0.3333, 0.1112], ["Ga", 0.8333, 0.6667, 0.1112], ["Ga", 0.8333, 0.1667, 0.1112], ["N", 0.1667, 0.6667, 0.1249], ["N", 0.3333, 1.0, 0.1249], ["N", 0.1667, 0.1667, 0.1249], ["N", 0.3333, 0.5, 0.1249], ["N", 0.5, 0.8333, 0.1249], ["N", 0.5, 0.3333, 0.1249], ["N", 0.6667, 0.6667, 0.1249], ["N", 0.8333, 1.0, 0.1249], ["N", 0.6667, 0.1667, 0.1249], ["N", 0.8333, 0.5, 0.1249], ["N", 0.0, 0.8333, 0.1249], ["N", 1.0, 0.3333, 0.1249], ["Ga", 0.1667, 0.6667, 0.1667], ["Ga", 0.3333, 1.0, 0.1667], ["Ga", 0.1667, 0.1667, 0.1667], ["Ga", 0.3333, 0.5, 0.1667], ["Ga", 0.5, 0.8333, 0.1667], ["Ga", 0.5, 0.3333, 0.1667], ["Ga", 0.6667, 0.6667, 0.1667], ["Ga", 0.8333, 1.0, 0.1667], ["Ga", 0.6667, 0.1667, 0.1667], ["Ga", 0.8333, 0.5, 0.1667], ["Ga", 0.0, 0.8333, 0.1667], ["Ga", 1.0, 0.3333, 0.1667], ["N", 0.0, 0.5, 0.1804], ["N", 0.1667, 0.8333, 0.1804], ["N", 0.0, 0.0, 0.1804], ["N", 0.1667, 0.3333, 0.1804], ["N", 0.3333, 0.6667, 0.1804], ["N", 0.3333, 0.1667, 0.1804], ["N", 0.5, 0.5, 0.1804], ["N", 0.6667, 0.8333, 0.1804], ["N", 0.5, 0.0, 0.1804], ["N", 0.6667, 0.3333, 0.1804], ["N", 0.8333, 0.6667, 0.1804], ["N", 0.8333, 0.1667, 0.1804], ["Ga", 0.0, 0.5, 0.2223], ["Ga", 0.1667, 0.8333, 0.2223], ["Ga", 0.0, 0.0, 0.2223], ["Ga", 0.1667, 0.3333, 0.2223], ["Ga", 0.3333, 0.6667, 0.2223], ["Ga", 0.3333, 0.1667, 0.2223], ["Ga", 0.5, 0.5, 0.2223], ["Ga", 0.6667, 0.8333, 0.2223], ["Ga", 0.5, 0.0, 0.2223], ["Ga", 0.6667, 0.3333, 0.2223], ["Ga", 0.8333, 0.6667, 0.2223], ["Ga", 0.8333, 0.1667, 0.2223], ["N", 0.1667, 0.6667, 0.236], ["N", 0.3333, 1.0, 0.236], ["N", 0.1667, 0.1667, 0.236], ["N", 0.3333, 0.5, 0.236], ["N", 0.5, 0.8333, 0.236], ["N", 0.5, 0.3333, 0.236], ["N", 0.6667, 0.6667, 0.236], ["N", 0.8333, 1.0, 0.236], ["N", 0.6667, 0.1667, 0.236], ["N", 0.8333, 0.5, 0.236], ["N", 0.0, 0.8333, 0.236], ["N", 1.0, 0.3333, 0.236], ["H", 0.3333, 1.0, 0.2578], ["H", 0.1667, 0.1667, 0.2578], ["H", 0.3333, 0.5, 0.2578], ["H", 0.5, 0.8333, 0.2578], ["H", 0.6667, 0.6667, 0.2578], ["H", 0.6667, 0.1667, 0.2578], ["H", 0.8333, 0.5, 0.2578], ["H", 0.0, 0.8333, 0.2578], ["H", 1.0, 0.3333, 0.2578], ["O", 0.5087, 0.0177, 0.6413], ["Zn", 0.5871, 0.8611, 0.7114], ["O", 0.2719, 0.0284, 0.7421], ["Sc", 0.0069, 0.3519, 0.6612], ["O", 0.1727, 0.3699, 0.8014], ["O", 0.5746, 0.0625, 0.8439], ["Sc", 0.4859, 0.3304, 0.6626], ["Sc", 0.1546, 0.995, 0.8708], ["O", 0.837, 0.8379, 0.6867], ["Sc", 0.6501, 0.1604, 0.6649], ["Sc", 0.0915, 0.6093, 0.7168], ["O", 0.8318, 0.6668, 0.962], ["Sc", 0.0, 0.8302, 0.9396], ["Sc", 0.8177, 0.728, 0.7245], ["O", 0.3519, 0.6671, 0.9607], ["Zn", 0.2758, 0.3375, 0.8754], ["O", 0.9811, 0.6672, 0.913], ["Sc", 0.8344, 0.4904, 0.9375], ["Sc", 0.1605, 0.6615, 0.901], ["Sc", 0.5893, 0.6696, 0.7692], ["O", 0.3278, 0.1934, 0.6385], ["O", 0.1622, 0.1673, 0.8564], ["O", 0.952, 0.6618, 0.6968], ["Sc", 0.597, 0.9127, 0.8235], ["O", 0.965, 0.0064, 0.8071], ["Sc", 0.1584, 0.1663, 0.9364], ["O", 0.4771, 0.9415, 0.733], ["O", 0.1341, 0.6511, 0.862], ["O", 0.3386, 0.6608, 0.6385], ["Sc", 0.3266, 0.5031, 0.9361], ["O", 0.8332, 0.1743, 0.6401], ["Sc", 0.8217, 0.8404, 0.8334], ["O", 0.3353, 0.1693, 0.9596], ["Sc", 0.8349, 0.0134, 0.6661], ["O", 0.7079, 0.0481, 0.6927], ["O", 0.8042, 0.1182, 0.7571], ["O", 0.5013, 0.1913, 0.6907], ["O", 0.1658, 0.528, 0.6839], ["O", 0.4235, 0.7423, 0.8359], ["O", 0.8475, 0.3501, 0.6843], ["O", 0.5667, 0.225, 0.7895], ["O", 0.4198, 0.3147, 0.7432], ["O", 0.1617, 0.9965, 0.9145], ["O", 0.9837, 0.4805, 0.9613], ["O", 0.6961, 0.649, 0.8558], ["Sc", 0.4992, 0.0235, 0.8829], ["Sc", 0.3487, 0.5443, 0.8136], ["Sc", 0.4638, 0.3257, 0.7844], ["O", 0.4976, 0.5096, 0.7987], ["Zn", 0.6736, 0.1727, 0.9362], ["O", 0.9938, 0.9969, 0.9601], ["Sc", 0.6216, 0.1178, 0.7607], ["O", 0.3223, 0.3339, 0.6876], ["Sc", 0.0201, 0.8536, 0.6683], ["O", 0.7016, 0.8281, 0.7974], ["O", 0.17, 0.3483, 0.6397], ["O", 0.8296, 0.1563, 0.9594], ["O", 0.6975, 0.8827, 0.8555], ["O", 0.004, 0.007, 0.6415], ["O", 0.4974, 0.4939, 0.9596], ["O", 0.2559, 0.8699, 0.8007], ["Sc", 0.3301, 0.9975, 0.9383], ["Sc", 0.6633, 0.6638, 0.9384], ["O", 0.1682, 0.4905, 0.913], ["O", 0.4003, 0.6615, 0.774], ["Sc", 0.5382, 0.679, 0.8681], ["O", 0.6938, 0.8507, 0.6399], ["O", 0.3199, 0.9841, 0.8572], ["O", 0.6632, 0.34, 0.6409], ["O", 0.5124, 0.6823, 0.6893], ["Sc", 0.1417, 0.18, 0.8137], ["O", 0.951, 0.8489, 0.7545], ["Sc", 0.1986, 0.6957, 0.6561], ["O", 0.7061, 0.8246, 0.7394], ["Sc", 0.8292, 0.5092, 0.6652], ["O", 0.168, 0.3337, 0.9604], ["O", 0.4896, 0.9924, 0.961], ["O", 0.1667, 0.8482, 0.9615], ["Sc", 0.4276, 0.0643, 0.8158], ["O", 0.3758, 0.4991, 0.8545], ["O", 0.9989, 0.163, 0.9157], ["Sc", 0.3445, 0.5259, 0.6695], ["O", 0.6673, 0.8371, 0.9594], ["O", 0.168, 0.032, 0.6908], ["O", 0.6461, 0.9993, 0.9127], ["O", 0.3501, 0.8534, 0.91], ["O", 0.6788, 0.5621, 0.7473], ["Sc", 0.4951, 0.8342, 0.9365], ["O", 0.5037, 0.669, 0.9125], ["Sc", 0.8724, 0.9806, 0.7669], ["Sc", 0.3463, 0.9906, 0.7058], ["Zn", 0.0927, 0.3416, 0.7641], ["O", 0.3085, 0.1636, 0.8051], ["O", 0.1434, 0.8298, 0.6391], ["O", 0.0878, 0.1632, 0.7549], ["Zn", 0.2528, 0.7823, 0.8369], ["O", 0.002, 0.5205, 0.6397], ["O", 0.1607, 0.7327, 0.7511], ["O", 0.9998, 0.1927, 0.6863], ["Sc", 0.8616, 0.2432, 0.72], ["O", 0.5157, 0.9658, 0.7903], ["O", 0.6587, 0.5, 0.6869], ["O", 0.4986, 0.5111, 0.6414], ["O", 0.835, 0.6729, 0.6415], ["O", 0.4915, 0.1564, 0.9123], ["O", 0.329, 0.3308, 0.9143], ["Sc", 0.994, 0.334, 0.9337], ["O", 0.9738, 0.837, 0.8587], ["O", 0.8327, 0.3373, 0.9158], ["O", 0.7069, 0.282, 0.7344], ["O", 0.8291, 0.8146, 0.9142], ["O", 0.2391, 0.7948, 0.6932], ["O", 0.6557, 0.3315, 0.96], ["Sc", 0.8376, 0.6785, 0.8843], ["Sc", 0.3609, 0.8116, 0.7667], ["Sc", 0.6634, 0.6849, 0.6631], ["O", 0.6768, 0.5131, 0.9145], ["Sc", 0.2307, 0.1805, 0.7264], ["O", 0.0271, 0.4176, 0.7368], ["Sc", 0.824, 0.0027, 0.9307], ["Sc", 0.1362, 0.8856, 0.768], ["Sc", 0.1672, 0.1815, 0.6624], ["Sc", 0.607, 0.3823, 0.7237], ["Sc", 0.5039, 0.3324, 0.9323]]}, "structure_after_r2scan": {"lattice_angstrom": [[9.567, 5.524, 0.0], [-9.567, 5.524, 0.0], [0.0, 0.0, 46.73]], "sites_fractional": [["Ga", 0.0007, 0.5047, 0.5995], ["Ga", 0.1649, 0.8372, 0.6002], ["Ga", 0.9997, 0.0012, 0.6012], ["Ga", 0.1689, 0.3366, 0.6], ["Ga", 0.3382, 0.6681, 0.5994], ["Ga", 0.3327, 0.1683, 0.6], ["Ga", 0.4994, 0.5014, 0.6008], ["Ga", 0.6686, 0.8379, 0.6006], ["Ga", 0.4998, 0.0016, 0.6024], ["Ga", 0.6663, 0.3338, 0.6006], ["Ga", 0.834, 0.6692, 0.6012], ["Ga", 0.8322, 0.1679, 0.6001], ["N", 0.1696, 0.6708, 0.5869], ["N", 0.3334, 0.0018, 0.5872], ["N", 0.1649, 0.1676, 0.5867], ["N", 0.3349, 0.5004, 0.5861], ["N", 0.5024, 0.8372, 0.5869], ["N", 0.5011, 0.3359, 0.5869], ["N", 0.6666, 0.6682, 0.5873], ["N", 0.8357, 0.0035, 0.5867], ["N", 0.6664, 0.1685, 0.5868], ["N", 0.8325, 0.502, 0.5869], ["N", 0.998, 0.8353, 0.5867], ["N", 0.0007, 0.3365, 0.5871], ["Ga", 0.1673, 0.6675, 0.545], ["Ga", 0.3339, 0.0002, 0.5453], ["Ga", 0.1661, 0.1665, 0.5451], ["Ga", 0.3338, 0.4999, 0.5446], ["Ga", 0.5008, 0.8346, 0.5452], ["Ga", 0.5004, 0.3339, 0.5451], ["Ga", 0.6667, 0.6668, 0.5454], ["Ga", 0.834, 0.0005, 0.5451], ["Ga", 0.6663, 0.1667, 0.5452], ["Ga", 0.8328, 0.5002, 0.5451], ["Ga", 0.9995, 0.8337, 0.545], ["Ga", 0.0, 0.3335, 0.5451], ["N", 0.0, 0.5, 0.5311], ["N", 0.1667, 0.8333, 0.5311], ["N", 0.0, 0.0, 0.5311], ["N", 0.1667, 0.3333, 0.5311], ["N", 0.3333, 0.6667, 0.5311], ["N", 0.3333, 0.1667, 0.5311], ["N", 0.5, 0.5, 0.5311], ["N", 0.6667, 0.8333, 0.5311], ["N", 0.5, 0.0, 0.5311], ["N", 0.6667, 0.3333, 0.5311], ["N", 0.8333, 0.6667, 0.5311], ["N", 0.8333, 0.1667, 0.5311], ["Ga", 0.0, 0.5, 0.4893], ["Ga", 0.1667, 0.8333, 0.4893], ["Ga", 0.0, 0.0, 0.4893], ["Ga", 0.1667, 0.3333, 0.4893], ["Ga", 0.3333, 0.6667, 0.4893], ["Ga", 0.3333, 0.1667, 0.4893], ["Ga", 0.5, 0.5, 0.4893], ["Ga", 0.6667, 0.8333, 0.4893], ["Ga", 0.5, 0.0, 0.4893], ["Ga", 0.6667, 0.3333, 0.4893], ["Ga", 0.8333, 0.6667, 0.4893], ["Ga", 0.8333, 0.1667, 0.4893], ["N", 0.1667, 0.6667, 0.4756], ["N", 0.3333, 1.0, 0.4756], ["N", 0.1667, 0.1667, 0.4756], ["N", 0.3333, 0.5, 0.4756], ["N", 0.5, 0.8333, 0.4756], ["N", 0.5, 0.3333, 0.4756], ["N", 0.6667, 0.6667, 0.4756], ["N", 0.8333, 1.0, 0.4756], ["N", 0.6667, 0.1667, 0.4756], ["N", 0.8333, 0.5, 0.4756], ["N", 0.0, 0.8333, 0.4756], ["N", 1.0, 0.3333, 0.4756], ["Ga", 0.1667, 0.6667, 0.4337], ["Ga", 0.3333, 1.0, 0.4337], ["Ga", 0.1667, 0.1667, 0.4337], ["Ga", 0.3333, 0.5, 0.4337], ["Ga", 0.5, 0.8333, 0.4337], ["Ga", 0.5, 0.3333, 0.4337], ["Ga", 0.6667, 0.6667, 0.4337], ["Ga", 0.8333, 1.0, 0.4337], ["Ga", 0.6667, 0.1667, 0.4337], ["Ga", 0.8333, 0.5, 0.4337], ["Ga", 0.0, 0.8333, 0.4337], ["Ga", 1.0, 0.3333, 0.4337], ["N", 0.0, 0.5, 0.42], ["N", 0.1667, 0.8333, 0.42], ["N", 0.0, 0.0, 0.42], ["N", 0.1667, 0.3333, 0.42], ["N", 0.3333, 0.6667, 0.42], ["N", 0.3333, 0.1667, 0.42], ["N", 0.5, 0.5, 0.42], ["N", 0.6667, 0.8333, 0.42], ["N", 0.5, 0.0, 0.42], ["N", 0.6667, 0.3333, 0.42], ["N", 0.8333, 0.6667, 0.42], ["N", 0.8333, 0.1667, 0.42], ["Ga", 0.0, 0.5, 0.3781], ["Ga", 0.1667, 0.8333, 0.3781], ["Ga", 0.0, 0.0, 0.3781], ["Ga", 0.1667, 0.3333, 0.3781], ["Ga", 0.3333, 0.6667, 0.3781], ["Ga", 0.3333, 0.1667, 0.3781], ["Ga", 0.5, 0.5, 0.3781], ["Ga", 0.6667, 0.8333, 0.3781], ["Ga", 0.5, 0.0, 0.3781], ["Ga", 0.6667, 0.3333, 0.3781], ["Ga", 0.8333, 0.6667, 0.3781], ["Ga", 0.8333, 0.1667, 0.3781], ["N", 0.1667, 0.6667, 0.3644], ["N", 0.3333, 1.0, 0.3644], ["N", 0.1667, 0.1667, 0.3644], ["N", 0.3333, 0.5, 0.3644], ["N", 0.5, 0.8333, 0.3644], ["N", 0.5, 0.3333, 0.3644], ["N", 0.6667, 0.6667, 0.3644], ["N", 0.8333, 1.0, 0.3644], ["N", 0.6667, 0.1667, 0.3644], ["N", 0.8333, 0.5, 0.3644], ["N", 0.0, 0.8333, 0.3644], ["N", 1.0, 0.3333, 0.3644], ["H", 0.3333, 1.0, 0.3426], ["H", 0.1667, 0.1667, 0.3426], ["H", 0.3333, 0.5, 0.3426], ["H", 0.5, 0.8333, 0.3426], ["H", 0.6667, 0.6667, 0.3426], ["H", 0.6667, 0.1667, 0.3426], ["H", 0.8333, 0.5, 0.3426], ["H", 0.0, 0.8333, 0.3426], ["H", 1.0, 0.3333, 0.3426], ["Ga", 0.9999, 0.4965, 1.0], ["Ga", 0.1672, 0.8315, 0.0007], ["Ga", 0.9982, 0.9975, 0.9999], ["Ga", 0.166, 0.3316, 0.9999], ["Ga", 0.334, 0.6646, 0.9995], ["Ga", 0.334, 0.1654, 0.9997], ["Ga", 0.4978, 0.4961, 0.9996], ["Ga", 0.6668, 0.8332, 0.9997], ["Ga", 0.4999, 0.9982, 0.0004], ["Ga", 0.6652, 0.3308, 0.9998], ["Ga", 0.8329, 0.6639, 0.0016], ["Ga", 0.8331, 0.1639, 0.9988], ["N", 0.1673, 0.6644, 0.0133], ["N", 0.3339, 0.9997, 0.0139], ["N", 0.1664, 0.1643, 0.0131], ["N", 0.3329, 0.4975, 0.0136], ["N", 0.5004, 0.8318, 0.0137], ["N", 0.4992, 0.3315, 0.0136], ["N", 0.6644, 0.6647, 0.0132], ["N", 0.8328, 0.9981, 0.0135], ["N", 0.6674, 0.1654, 0.0132], ["N", 0.8324, 0.4968, 0.0139], ["N", 0.9999, 0.8321, 0.014], ["N", 0.9992, 0.3293, 0.0136], ["Ga", 0.1669, 0.6662, 0.0553], ["Ga", 0.3336, 0.0003, 0.0555], ["Ga", 0.1668, 0.1665, 0.0552], ["Ga", 0.3333, 0.4997, 0.0553], ["Ga", 0.5001, 0.8331, 0.0554], ["Ga", 0.5, 0.3332, 0.0554], ["Ga", 0.666, 0.6665, 0.0553], ["Ga", 0.8332, 0.0, 0.0553], ["Ga", 0.6672, 0.1667, 0.0552], ["Ga", 0.8332, 0.4993, 0.0556], ["Ga", 0.0002, 0.8336, 0.0557], ["Ga", 0.9998, 0.3325, 0.0553], ["N", 0.0, 0.5, 0.0693], ["N", 0.1667, 0.8333, 0.0693], ["N", 0.0, 0.0, 0.0693], ["N", 0.1667, 0.3333, 0.0693], ["N", 0.3333, 0.6667, 0.0693], ["N", 0.3333, 0.1667, 0.0693], ["N", 0.5, 0.5, 0.0693], ["N", 0.6667, 0.8333, 0.0693], ["N", 0.5, 0.0, 0.0693], ["N", 0.6667, 0.3333, 0.0693], ["N", 0.8333, 0.6667, 0.0693], ["N", 0.8333, 0.1667, 0.0693], ["Ga", 0.0, 0.5, 0.1112], ["Ga", 0.1667, 0.8333, 0.1112], ["Ga", 0.0, 0.0, 0.1112], ["Ga", 0.1667, 0.3333, 0.1112], ["Ga", 0.3333, 0.6667, 0.1112], ["Ga", 0.3333, 0.1667, 0.1112], ["Ga", 0.5, 0.5, 0.1112], ["Ga", 0.6667, 0.8333, 0.1112], ["Ga", 0.5, 0.0, 0.1112], ["Ga", 0.6667, 0.3333, 0.1112], ["Ga", 0.8333, 0.6667, 0.1112], ["Ga", 0.8333, 0.1667, 0.1112], ["N", 0.1667, 0.6667, 0.1249], ["N", 0.3333, 1.0, 0.1249], ["N", 0.1667, 0.1667, 0.1249], ["N", 0.3333, 0.5, 0.1249], ["N", 0.5, 0.8333, 0.1249], ["N", 0.5, 0.3333, 0.1249], ["N", 0.6667, 0.6667, 0.1249], ["N", 0.8333, 1.0, 0.1249], ["N", 0.6667, 0.1667, 0.1249], ["N", 0.8333, 0.5, 0.1249], ["N", 0.0, 0.8333, 0.1249], ["N", 1.0, 0.3333, 0.1249], ["Ga", 0.1667, 0.6667, 0.1667], ["Ga", 0.3333, 1.0, 0.1667], ["Ga", 0.1667, 0.1667, 0.1667], ["Ga", 0.3333, 0.5, 0.1667], ["Ga", 0.5, 0.8333, 0.1667], ["Ga", 0.5, 0.3333, 0.1667], ["Ga", 0.6667, 0.6667, 0.1667], ["Ga", 0.8333, 1.0, 0.1667], ["Ga", 0.6667, 0.1667, 0.1667], ["Ga", 0.8333, 0.5, 0.1667], ["Ga", 0.0, 0.8333, 0.1667], ["Ga", 1.0, 0.3333, 0.1667], ["N", 0.0, 0.5, 0.1804], ["N", 0.1667, 0.8333, 0.1804], ["N", 0.0, 0.0, 0.1804], ["N", 0.1667, 0.3333, 0.1804], ["N", 0.3333, 0.6667, 0.1804], ["N", 0.3333, 0.1667, 0.1804], ["N", 0.5, 0.5, 0.1804], ["N", 0.6667, 0.8333, 0.1804], ["N", 0.5, 0.0, 0.1804], ["N", 0.6667, 0.3333, 0.1804], ["N", 0.8333, 0.6667, 0.1804], ["N", 0.8333, 0.1667, 0.1804], ["Ga", 0.0, 0.5, 0.2223], ["Ga", 0.1667, 0.8333, 0.2223], ["Ga", 0.0, 0.0, 0.2223], ["Ga", 0.1667, 0.3333, 0.2223], ["Ga", 0.3333, 0.6667, 0.2223], ["Ga", 0.3333, 0.1667, 0.2223], ["Ga", 0.5, 0.5, 0.2223], ["Ga", 0.6667, 0.8333, 0.2223], ["Ga", 0.5, 0.0, 0.2223], ["Ga", 0.6667, 0.3333, 0.2223], ["Ga", 0.8333, 0.6667, 0.2223], ["Ga", 0.8333, 0.1667, 0.2223], ["N", 0.1667, 0.6667, 0.236], ["N", 0.3333, 1.0, 0.236], ["N", 0.1667, 0.1667, 0.236], ["N", 0.3333, 0.5, 0.236], ["N", 0.5, 0.8333, 0.236], ["N", 0.5, 0.3333, 0.236], ["N", 0.6667, 0.6667, 0.236], ["N", 0.8333, 1.0, 0.236], ["N", 0.6667, 0.1667, 0.236], ["N", 0.8333, 0.5, 0.236], ["N", 0.0, 0.8333, 0.236], ["N", 1.0, 0.3333, 0.236], ["H", 0.3333, 1.0, 0.2578], ["H", 0.1667, 0.1667, 0.2578], ["H", 0.3333, 0.5, 0.2578], ["H", 0.5, 0.8333, 0.2578], ["H", 0.6667, 0.6667, 0.2578], ["H", 0.6667, 0.1667, 0.2578], ["H", 0.8333, 0.5, 0.2578], ["H", 0.0, 0.8333, 0.2578], ["H", 1.0, 0.3333, 0.2578], ["O", 0.5116, 0.0168, 0.6409], ["Zn", 0.5868, 0.8549, 0.7115], ["O", 0.2668, 0.0146, 0.7434], ["Sc", 0.0069, 0.3466, 0.6612], ["O", 0.1769, 0.3583, 0.8015], ["O", 0.5826, 0.0573, 0.8443], ["Sc", 0.4863, 0.3263, 0.6631], ["Sc", 0.1588, 0.9898, 0.8704], ["O", 0.8366, 0.8308, 0.686], ["Sc", 0.6514, 0.1561, 0.6652], ["Sc", 0.0933, 0.6046, 0.7177], ["O", 0.8333, 0.6633, 0.9619], ["Sc", 0.0016, 0.8268, 0.9393], ["Sc", 0.8062, 0.7074, 0.7226], ["O", 0.3542, 0.6625, 0.9605], ["Zn", 0.2765, 0.3245, 0.8735], ["O", 0.9824, 0.6623, 0.9131], ["Sc", 0.8356, 0.4859, 0.9377], ["Sc", 0.1623, 0.6585, 0.9007], ["Sc", 0.5904, 0.6641, 0.7697], ["O", 0.329, 0.1907, 0.6387], ["O", 0.1634, 0.1564, 0.8536], ["O", 0.9555, 0.6549, 0.6958], ["Sc", 0.6089, 0.9101, 0.8238], ["O", 0.9993, 0.964, 0.8024], ["Sc", 0.16, 0.1624, 0.936], ["O", 0.479, 0.9356, 0.7336], ["O", 0.1401, 0.6482, 0.8615], ["O", 0.3361, 0.6553, 0.6385], ["Sc", 0.3281, 0.4991, 0.935], ["O", 0.8343, 0.1698, 0.64], ["Sc", 0.8332, 0.8271, 0.8323], ["O", 0.3369, 0.1666, 0.9594], ["Sc", 0.8349, 0.0066, 0.6658], ["O", 0.7084, 0.0408, 0.6926], ["O", 0.8143, 0.1074, 0.7562], ["O", 0.5037, 0.1877, 0.6912], ["O", 0.1655, 0.5226, 0.684], ["O", 0.4372, 0.7391, 0.837], ["O", 0.8466, 0.3432, 0.6841], ["O", 0.5834, 0.2211, 0.7896], ["O", 0.4253, 0.2988, 0.744], ["O", 0.1637, 0.9927, 0.9143], ["O", 0.9841, 0.4758, 0.9614], ["O", 0.7026, 0.6415, 0.8545], ["Sc", 0.503, 0.0194, 0.883], ["Sc", 0.3505, 0.5356, 0.8141], ["Sc", 0.4898, 0.3321, 0.7844], ["O", 0.5037, 0.5084, 0.7994], ["Zn", 0.6743, 0.1679, 0.9362], ["O", 0.9951, 0.9938, 0.9598], ["Sc", 0.6322, 0.109, 0.761], ["O", 0.325, 0.33, 0.6879], ["Sc", 0.0226, 0.8495, 0.6692], ["O", 0.718, 0.8305, 0.7964], ["O", 0.1701, 0.3427, 0.6399], ["O", 0.8305, 0.152, 0.9592], ["O", 0.7156, 0.8796, 0.8543], ["O", 0.0063, 0.0034, 0.6417], ["O", 0.4979, 0.49, 0.9593], ["O", 0.2628, 0.8694, 0.801], ["Sc", 0.3315, 0.9938, 0.9381], ["Sc", 0.6642, 0.6601, 0.9384], ["O", 0.1684, 0.4875, 0.9131], ["O", 0.403, 0.658, 0.7753], ["Sc", 0.5456, 0.6754, 0.8675], ["O", 0.6947, 0.8463, 0.6394], ["O", 0.3265, 0.9808, 0.8573], ["O", 0.6629, 0.3359, 0.641], ["O", 0.5135, 0.6769, 0.689], ["Sc", 0.1524, 0.1644, 0.8095], ["O", 0.9511, 0.8358, 0.7493], ["Sc", 0.1967, 0.6889, 0.6568], ["O", 0.7033, 0.8111, 0.7386], ["Sc", 0.8306, 0.5042, 0.6649], ["O", 0.1695, 0.3306, 0.96], ["O", 0.4918, 0.9894, 0.9608], ["O", 0.1679, 0.8457, 0.9615], ["Sc", 0.4396, 0.0635, 0.8156], ["O", 0.3825, 0.4931, 0.8551], ["O", 0.9999, 0.1586, 0.9154], ["Sc", 0.3443, 0.5204, 0.6698], ["O", 0.669, 0.8338, 0.9593], ["O", 0.1711, 0.028, 0.6913], ["O", 0.6475, 0.9936, 0.9122], ["O", 0.3517, 0.8496, 0.91], ["O", 0.6733, 0.5466, 0.7486], ["Sc", 0.4961, 0.8294, 0.9363], ["O", 0.5067, 0.6661, 0.9122], ["Sc", 0.8762, 0.9612, 0.7654], ["Sc", 0.3477, 0.9835, 0.7073], ["Zn", 0.0934, 0.3338, 0.7648], ["O", 0.3331, 0.174, 0.8054], ["O", 0.1433, 0.8239, 0.6395], ["O", 0.097, 0.1557, 0.7576], ["Zn", 0.26, 0.7833, 0.8373], ["O", 0.0019, 0.5144, 0.6395], ["O", 0.1582, 0.7239, 0.7526], ["O", 0.9993, 0.1874, 0.6865], ["Sc", 0.8668, 0.2334, 0.7193], ["O", 0.5224, 0.9591, 0.7908], ["O", 0.663, 0.4987, 0.6878], ["O", 0.4987, 0.5059, 0.6413], ["O", 0.8334, 0.666, 0.6411], ["O", 0.4939, 0.1533, 0.9123], ["O", 0.3291, 0.325, 0.9133], ["Sc", 0.9951, 0.3298, 0.9334], ["O", 0.9786, 0.8283, 0.86], ["O", 0.8329, 0.3326, 0.9157], ["O", 0.711, 0.2699, 0.7342], ["O", 0.8296, 0.8098, 0.9143], ["O", 0.2411, 0.7895, 0.6941], ["O", 0.6562, 0.3287, 0.9601], ["Sc", 0.8383, 0.6709, 0.8847], ["Sc", 0.3602, 0.8077, 0.7677], ["Sc", 0.6639, 0.68, 0.6624], ["O", 0.6782, 0.5093, 0.9143], ["Sc", 0.2352, 0.1713, 0.7279], ["O", 0.0316, 0.4087, 0.7366], ["Sc", 0.8253, 0.9975, 0.9302], ["Sc", 0.1258, 0.8754, 0.7697], ["Sc", 0.1685, 0.1769, 0.6634], ["Sc", 0.6085, 0.3673, 0.7232], ["Sc", 0.505, 0.3284, 0.9319]]}, "definitions": "The barrier for holes is the channel's valence edge less the insulator's, and that for electrons is the insulator's conduction edge less the channel's. By our own rule, the glass's valence edge passes over one filled level for every 20 anions, which in oxides usually puts it 0.2 to 0.7 eV under the highest, and with nitrogen can put it further. Its conduction edge passes over up to as many empty levels that are spread over fewer than ten atoms.", "run_times": ["r²SCAN and HSE06 on the channel's crystal (4 atoms): 11 s on 16 vCPUs (Intel Xeon).", "melt, quench and vibrations of the glass with PET-MAD, 6 runs (108 atoms): 1,256 to 1,383 s each on 4 vCPUs (Intel Xeon).", "r²SCAN relaxation of the glass in the DFT code, 6 runs (108 atoms): 131 to 794 s each on 16 vCPUs (AMD EPYC, Intel Xeon).", "levels of the glass in the DFT code, once with HSE06 and twice with dielectric-dependent PBE0, 6 runs (108 atoms): 281 to 437 s each on 16 vCPUs (AMD EPYC, Intel Xeon).", "melt and quench of the insulator on the channel with PET-MAD, 10 runs (292 atoms): 630 to 2,681 s each on 16 vCPUs (AMD EPYC, Intel Xeon).", "r²SCAN relaxation of the stack in the DFT code, 10 runs (382 atoms): 422 to 757 s each on 16 vCPUs (AMD EPYC, Intel Xeon)."]}